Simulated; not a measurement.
{"formula": "CaLaFeVO6", "space_group": "Pc", "property": "effective masses", "method": {"name": "r²SCAN+U without spin–orbit coupling or phonons, as the bare bands' conductivity masses, averaged over each edge's carriers at 300 K", "program": "The DFT code and BoltzTraP2 26.3.1"}, "notes": ["A carrier's mass is the harmonic mean over directions.", "The distance to the next band is the least at one k-point, among the states within 0.1 eV of the edge.", "The moments are held in their order, which a real crystal may have lost at 300 K. Another order, even of nearly the same energy, can halve or double a heavy mass.", "Values are capped at 50 mₑ. A heavier mass is only rough, and the interpolation's noise can make it far too light.", "These masses can depend strongly on the U, and with the same U two codes differed by a quarter in one of our tests. Real carriers in such a crystal may hop as small polarons, which are left out.", "Coordinates of k are in the reciprocal axes of the conventional cell.", "The remaining notes are on the crystal's structure and ground state.", "In our tests on oxides, the gap in r²SCAN with a U missed measured ones by 0.5 eV on average, and was about as often too wide as too narrow.", "r²SCAN+U can choose the wrong magnetic order, or give one to a crystal that really has none."], "caution": "Some of these results are doubtful; see the notes after them.", "values": {"electron_mass_mₑ": 3.1, "electron_masses_by_direction_mₑ": {"at 26° from the normal to the bc plane": 3.0, "along b": 3.1, "at 6° from [10−1]": 3.3}, "electron_density_of_states_mass_mₑ": 5.6, "effective_density_of_conduction_states_at_300_K_per_cm3": 3.4e+20, "conduction_bottom_at": "zone-boundary point k = (0.5, 0.5, −0.5)", "distance_to_the_next_conduction_band_of_its_spin_eV": 0.01, "hole_mass_mₑ": 5.4, "hole_masses_by_direction_mₑ": {"along b": 2.6, "along a": 5.7, "normal to the ab plane": "over 50"}, "hole_density_of_states_mass_mₑ": 8.7, "effective_density_of_valence_states_at_300_K_per_cm3": 6.4e+20, "valence_top_at": "zone-boundary point k = (0.5, 0.5, 0)", "distance_to_the_next_valence_band_of_its_spin_eV": 1.06}, "structure": {"cell": {"a": 5.472, "b": 5.54, "c": 9.368, "beta": 125.65}, "sites": [["Ca", "2a", 0, 0.2072, 0], ["La", "2a", 0.4787, 0.2789, 0.4996], ["Fe", "2a", 0.2374, 0.251, 0.7507], ["V", "2a", 0.7361, 0.2498, 0.2486], ["O", "2a", 0.0558, 0.033, 0.2877], ["O", "2a", 0.4122, 0.4581, 0.2092], ["O", "2a", 0.486, 0.0302, 0.7132], ["O", "2a", 0.5791, 0.2627, 0.0114], ["O", "2a", 0.9118, 0.2327, 0.4902], ["O", "2a", 0.9905, 0.4652, 0.793]], "relaxed_in": "r²SCAN+U (U = 2.5 eV on Fe and 1 eV on V)", "starting_structure": "a calculated one from the Materials Project"}, "ground_state": {"method": "r²SCAN+U", "program": "dft", "energy_above_hull_meV_per_atom": 18, "magnetic_order": "antiferromagnetic"}, "notes_on_the_results": {"notes": ["The valence band comes within 0.02 eV of its top at the zone-boundary point k = (0.5, 0.5, −0.5) too.", "Holes, whose edge lies at the zone-boundary point k = (0.5, 0.5, 0): 2.64 mₑ along b, 5.71 along a and 810 normal to the ab plane, with a harmonic mean of 5.40. Their band comes within 0.02 eV of that edge at the zone-boundary point k = (0.5, 0.5, −0.5), where the gap counts as direct. Their density-of-states mass, with all bands and valleys, is 8.68 mₑ. At the edge's own wavevector, the next band of its spin lies 1.54 eV lower. Among the states within 0.1 eV of the edge, that vertical distance falls to about 1.06 eV.", "The gap of these bands, 0.97 eV, is well under HSE06's, 2.36, but HSE06 can overstate the gaps of such compounds, so either may be the nearer.", "The remaining notes are on the crystal's structure and ground state.", "One compound that might be among its lowest competing phases, Ca₃Fe₂V₃O₁₂ (structure by analogy, space group Ia-3d, with 80 atoms in its primitive cell), went uncalculated, so the energy above the hull may be too low.", "The lowest calculated mixture of competing phases rests on the fitted energy of Fe, with which that metal's compounds are usually off by 0.1 eV for each of its atoms, and seldom by over 0.3. Alloys and other metal-rich compounds of Fe are left out in r²SCAN+U, and one of them might lower the mixture."], "on_the_method": {"known_error": "We have no test on magnets or on bands as narrow as its electrons' and holes', whose masses depend strongly on the functional and the U, and whose real carriers often hop as small polarons."}}, "run_times": {"this_property": ["r²SCAN+U single point with band energies, 5 runs (20 atoms, 200 k-points, spin-polarised): from 85 s (bands at 265 k-points) to 2.6 min (bands at 320 k-points) on 16 vCPUs (AMD EPYC), summing to 9.3 min.", "BoltzTraP2, band interpolation and Boltzmann transport (20 atoms, 10 bands, 647 irreducible k-points): 10 s on 4 vCPUs (AMD EPYC).", "Together these used 2.5 vCPU-hours."]}}